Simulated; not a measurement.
{"formula": "Pt2MnSi", "space_group": "Cmcm", "property": "relaxed structure and formation energy", "method": {"name": "r²SCAN", "program": "our DFT code", "known_error": "On magnetic metals in our tests, it missed measured formation enthalpies by 0.08 eV per atom and volumes by 2% on average. Its competing phases and elements may have used one too. Put on one zero, their energies agreed within 0.13 meV per atom in nine of ten, but about one magnetic run in fifty ended in another state."}, "notes": ["A learned potential took the relaxation's first steps, and DFT finished it. No distortion of lower symmetry was looked for, except any that an order of spins or orbitals brings, so the crystal may be unstable against one.", "The values with spin–orbit coupling rest on a further run, with no atom moved and the spins started along c. All the others leave it out. In our tests on six compounds, our DFT code and VASP differed by 0.01 eV per atom on average in the coupling's effect on the formation energy.", "The hull is built from a list of measured and predicted phases of these elements, in the same method. Most of those were relaxed by a learned potential and then loosely by DFT, which in a few left the potential's cell as it was.", "In our tests the cohesive energies of 22 transition metals missed by 0.4 eV per atom on average, and a compound carries its elements' errors in proportion.", "The states at the Fermi level are averaged over about 0.1 eV.", "The formation energy is relative to fcc Pt, antiferromagnetic δ-Mn (lower in r²SCAN than its usual form) and diamond Si.", "Our list of phases has no other structure of this formula, so none was compared.", "r²SCAN can give a metal moments that are too large, or that the real one lacks, and can choose the wrong order."], "caution": "Some of these results are doubtful; see the notes after them.", "values": {"formation_energy_eV_per_atom": -0.727, "energy_above_hull_meV_per_atom": 2, "cohesive_energy_eV_per_atom": 5.54, "band_gap_eV": 0.0, "states_at_fermi_level_per_eV_per_atom": 0.23, "unenhanced_sommerfeld_coefficient_mJ_per_K2_per_mol_of_atoms": 0.53, "density_g_per_cm3": 13.17, "volume_Å3_per_atom": 14.91, "magnetic_order": "ferromagnetic", "kind_of_order_is_decided_in_this_method": false, "net_moment_μB_per_formula_unit": 4.21, "formation_energy_with_spin_orbit_eV_per_atom": -0.701, "band_gap_with_spin_orbit_eV": 0.0, "states_at_fermi_level_with_spin_orbit_per_eV_per_atom": 0.23, "dimensions_of_bonding": 3, "is_polar": false, "nearest_neighbours_Å": {"Pt–Si": 2.4, "Mn–Si": 2.76}, "neighbours": {"Pt": "3 Si (1 at 2.40 and 2 at 2.47 Å), 4 Pt (1 at 2.77, 1 at 2.89 and 2 at 2.95 Å) and 4 Mn (2 at 2.80 and 2 at 2.83 Å)", "Mn": "3 Si (1 at 2.76 and 2 at 2.86 Å) and 8 Pt (4 at 2.80 and 4 at 2.83 Å)", "Si": "6 Pt (2 at 2.40 and 4 at 2.47 Å) and 3 Mn (1 at 2.76 and 2 at 2.86 Å)"}, "shortest_distances_of_other_pairs_Å": {"Mn–Mn": 3.4, "Si–Si": 3.4}, "lowest_mixture_of_other_formulas": [{"formula": "Pt2Si", "space_group": "I4/mmm", "share_of_atoms": 0.375, "formation_energy_eV_per_atom": -0.769, "structure_is_from": "the Materials Project"}, {"formula": "MnPtSi", "space_group": "Pnma", "share_of_atoms": 0.375, "formation_energy_eV_per_atom": -0.668, "structure_is_by_analogy": true}, {"formula": "MnPt", "space_group": "P4/mmm", "share_of_atoms": 0.25, "formation_energy_eV_per_atom": -0.76, "structure_is_from": "the Materials Project"}], "energy_above_that_mixture_meV_per_atom": 2}, "structure": {"cell": {"a": 3.401, "b": 10.107, "c": 6.941}, "sites": [["Pt", "8f", 0, 0.1341, 0.0421], ["Mn", "4c", 0, 0.4662, 0.25], ["Si", "4c", 0, 0.7389, 0.25]], "relaxed_in": "r²SCAN", "before_relaxation": {"source": "a calculated one from the Alexandria database", "space_group": "Cmcm", "cell": {"a": 3.408, "b": 10.13, "c": 6.989}, "sites": [["Pt", "8f", 0, 0.1332, 0.0421], ["Mn", "4c", 0, 0.4654, 0.25], ["Si", "4c", 0, 0.7399, 0.25]]}}, "notes_on_the_results": {"notes": ["The relaxed crystal is itself among the listed phases, one from Alexandria.", "The magnetic order is undecided, since the lowest states are too close to rank with confidence."]}, "run_times": {"relaxation_and_ground_state": ["The learned potential PET-OMat, first guess at the structure, which DFT may not use (8 atoms): 10 s on 4 vCPUs (AMD EPYC).", "Our DFT code, r²SCAN single point, 15 runs (spin-polarised): from 8 s (8 atoms, 96 k-points) to 2.5 min (32 atoms, 96 k-points, light settings) on 4 vCPUs, summing to 10 min.", "Our DFT code, r²SCAN relaxation (8 atoms, 324 k-points, spin-polarised, 5 steps): 26 s on 16 vCPUs (Intel Xeon).", "Our DFT code, r²SCAN relaxation (16 atoms, 162 k-points, spin-polarised, 5 steps): 36 s on 4 vCPUs (Intel Xeon 6975P-C).", "Our DFT code, r²SCAN single point with band energies (8 atoms, 800 k-points, bands at 318 k-points, spin-polarised): 41 s on 4 vCPUs (AMD EPYC 9R45).", "Our DFT code, r²SCAN single point with density of states (8 atoms, 144 k-points, 1,152-point k-mesh for the density of states, spin-polarised): 24 s on 4 vCPUs (Intel Xeon 6975P-C).", "Our DFT code, r²SCAN+SOC single point with density of states (8 atoms, 144 k-points, 1,152-point k-mesh for the density of states): 3.2 min on 4 vCPUs (Intel Xeon 6975P-C).", "Together these used 69 vCPU-minutes."]}}